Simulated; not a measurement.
{"formula": "YSF", "space_group": "R-3m", "property": "effective masses", "method": {"name": "r²SCAN without spin–orbit coupling or phonons, as the bare bands' conductivity masses, averaged over each edge's carriers at 300 K", "program": "The DFT code and BoltzTraP2 26.3.1", "known_error": "In our tests against HSE06 with spin–orbit coupling, r²SCAN's mean masses were 8% off for the electrons of 12 semiconductors and 13% off for the holes of nine, which were mostly too light."}, "notes": ["A carrier's mass is the harmonic mean over directions.", "The distance to the next band is the least at one k-point, among the states within 0.1 eV of the edge.", "Spin–orbit coupling splits a degenerate valence top, and can make the holes' density-of-states mass lighter.", "Coordinates of k are in the reciprocal axes of the conventional cell.", "The remaining notes are on the crystal's structure and ground state.", "The gap in r²SCAN is typically 20 to 30% too narrow, by our tests."], "caution": "The crystal's structure or ground state is in some doubt; see the notes after the results.", "values": {"electron_mass_mₑ": 0.66, "electron_masses_by_direction_mₑ": {"in the ab plane": 0.64, "along c": 0.71}, "electron_density_of_states_mass_mₑ": 1.6, "effective_density_of_conduction_states_at_300_K_per_cm3": 4.9e+19, "conduction_bottom_at": "zone-boundary point k = (0, 0.5, 1)", "distance_to_the_next_conduction_band_eV": 1.64, "hole_mass_mₑ": 0.94, "hole_masses_by_direction_mₑ": {"in the ab plane": 0.71, "along c": 2.5}, "hole_density_of_states_mass_mₑ": 1.6, "effective_density_of_valence_states_at_300_K_per_cm3": 5.1e+19, "valence_top_at": "Γ", "distance_to_the_next_valence_band_eV": 0.0}, "structure": {"cell": {"a": 3.998, "c": 25.362}, "sites": [["Y", "3a", 0, 0, 0], ["Y", "3b", 0, 0, 0.5], ["S", "6c", 0, 0, 0.1088], ["F", "6c", 0, 0, 0.3198]], "relaxed_in": "r²SCAN", "starting_structure": "a calculated one from the Open Quantum Materials Database"}, "ground_state": {"method": "r²SCAN", "program": "dft", "energy_above_hull_meV_per_atom": 32, "magnetic_order": "none"}, "notes_on_the_results": {"notes": ["Two bands meet at the valence top, to within 5 meV.", "The remaining notes are on the crystal's structure and ground state.", "The crystal lies 32 meV per atom above another structure of this formula, one from the Materials Project in space group P4/nmm."]}, "run_times": {"this_property": ["r²SCAN single point with band energies, 6 runs (6 atoms, 100 k-points): from 6 s (bands at 67 k-points) to 17 s (bands at 320 k-points) on 4 vCPUs, summing to 60 s.", "BoltzTraP2, band interpolation and Boltzmann transport (6 atoms, 4 bands, 579 irreducible k-points): 34 s on 4 vCPUs (AMD EPYC).", "Together these used 6.3 vCPU-minutes."]}}